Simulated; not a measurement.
{"formula": "CuSiO3·H2O", "space_group": "R-3", "property": "the elastic constants, and the bulk, shear and Young's moduli", "method": {"name": "small strains, starting from the crystal as relaxed in revTPSS", "program": "VASP 6.6.1", "run_in": "revTPSS", "as_run": ["VASP strained the relaxed crystal, in revTPSS."], "in_general": "The cell is strained slightly along each independent direction, its atoms are relaxed, and the elastic constants are read from the stresses, in the ground state's own method and magnetic order. The moduli are Hill's means for a dense polycrystal at 0 K. They say how a perfect crystal gives at first, and nothing of when it yields or breaks. Our DFT code, VASP or ABINIT gives the forces and stresses, and our own scripts fit the constants to them. Outside our DFT code they also relax the atoms, and they correct VASP's stress for its cutoff."}, "notes": ["VASP strained the relaxed crystal, in revTPSS."], "values": {"bulk_modulus_in_GPa": null, "shear_modulus_in_GPa": null, "Young's_modulus_in_GPa": null}, "structure": {"cell": {"a": 14.679, "c": 7.782}, "sites": [["Cu", "18f", 0.0025, 0.4056, 0.4359], ["H", "18f", 0.0286, 0.1539, 0.954], ["H", "18f", 0.0613, 0.884, 0.191], ["Si", "18f", 0.0417, 0.8242, 0.5408], ["O", "18f", 0.0212, 0.72, 0.4334], ["O", "18f", 0.0438, 0.8607, 0.0712], ["O", "18f", 0.066, 0.5583, 0.3825], ["O", "18f", 0.0713, 0.1808, 0.4164]], "relaxed_in": "revTPSS", "starting_structure": "a measured one from the Crystallography Open Database"}, "notes_on_the_results": {"notes": ["Stiffness: no result. This state's structure is not its own minimum, so it has no elastic constants."]}}